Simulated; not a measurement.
{"formula": "Lu2SiO5", "space_group": "C2/c", "property": "point defect", "of": {"defect": "Co on Lu's site", "site": ["Lu", "8f", 0.1408, 0.1225, 0.8371]}, "method": {"name": "r²SCAN supercell at one k-point, searched from several starting structures in PBEsol, corrected for its size, and set against HSE06's band edges", "program": "VASP 6.6.1, with our DFT code for the band edges and the permittivity, and pydefect 0.10.1 for the correction", "known_error": "Twenty-nine levels of Ti to Cu, nearly all in tetrahedral semiconductors, were 0.2 eV from measured ones on average, but both in gaps of over 3.5 eV were 0.8 too high; formation energies were 0.5 eV off for Schottky and Frenkel pairs, nearly all in halides, and a like calculation of neutral oxygen vacancies was 0.8 eV off."}, "notes": ["An electron that might trap itself beside it wasn't sought. Only the nearest neighbours are listed, so longer bonds may be left out.", "The remaining notes are on the crystal's structure and ground state.", "The gap in r²SCAN is typically 20 to 30% too narrow, by our tests."], "caution": "Some of these results are doubtful; see the notes after them.", "values": {"stable_charges": null, "transition_levels": null, "formation_energy_with_fermi_level_at_valence_band_top_eV": null, "formation_energy_with_fermi_level_in_mid_gap_eV": null}, "structure": {"cell": {"a": 14.256, "b": 6.641, "c": 10.225, "beta": 122.16}, "sites": [["Lu", "8f", 0.0371, 0.2438, 0.4675], ["Lu", "8f", 0.1408, 0.1225, 0.8371], ["Si", "8f", 0.1823, 0.4076, 0.3067], ["O", "8f", 0.0177, 0.0969, 0.8976], ["O", "8f", 0.0889, 0.4918, 0.1367], ["O", "8f", 0.1203, 0.2108, 0.325], ["O", "8f", 0.2018, 0.1502, 0.6769], ["O", "8f", 0.202, 0.4281, 0.9367]], "relaxed_in": "r²SCAN", "starting_structure": "a measured one from the Crystallography Open Database"}, "ground_state": {"method": "r²SCAN", "program": "our DFT code", "energy_above_hull_meV_per_atom": 0, "magnetic_order": "none"}, "notes_on_the_results": {"notes": ["Charges from +2 to −2 were calculated, in a supercell of 96 atoms whose images lie 10.2 Å apart. There, at one mean-value k-point, away from Γ, VASP relaxed 27 defect structures with PBEsol, and then, with r²SCAN, the best at each charge that the defect held. A relaxation stops, often at its first step in the second functional, once it is predicted to gain under 4 meV more in the first or 8 meV in the second, and that gain is counted. One that runs out of steps may have up to 50 meV left. The size correction (after Kumagai and Oba) uses a static permittivity of 9.4 to 12.2 by axis. Of two sites it is on the one that is lowest at a charge of 0, by 0.65 eV in PBEsol. Its other charges were started only there, and on another site its levels may differ.", "The band edges are HSE06's, by our DFT code, 6.3 eV apart. Aligned by the mean electrostatic potential, HSE06's valence-band top lies 0.91 eV below r²SCAN's, and its conduction-band bottom 0.32 eV above r²SCAN's, whose gap is 5.02 eV with the supercell's settings. Unless it is said below, a deep level stays put while those edges move, so its depth changes by that edge's shift.", "The defect's levels aren't settled, since r²SCAN puts Lu's 4f levels so high that they make much of the valence-band top, and would take a hole that belongs elsewhere.", "What follows is what came out all the same, and none of it is settled. As the Fermi level rises through the gap, the defect's charge goes from +1 to 0, then −1, then −2. (+1/0) lies 1.01 eV above the valence-band top and 5.24 eV below the conduction-band bottom. (0/−1) lies 2.56 eV above the valence-band top and 3.69 eV below the conduction-band bottom. (−1/−2) lies 5.61 eV above the valence-band top and 0.64 eV below the conduction-band bottom.", "At a charge of 0, with four unpaired electrons and 79% of the atoms' spin on one Co, it has 6 O at 1.84 to 2.23 Å, where Lu had 6 O at 2.16 to 2.26 Å. At a charge of −1, with three unpaired electrons and 92% of the atoms' spin on one Co, it has 6 O at 2.06 to 2.25 Å, where Lu had 6 O at 2.16 to 2.26 Å. At a charge of +1, with one unpaired electron and 79% of the atoms' spin on one Co, it has 6 O at 1.84 to 2.06 Å, where Lu had 6 O at 2.16 to 2.26 Å. At a charge of −2, with two unpaired electrons and 95% of the atoms' spin on one Co, it has 5 O at 2.10 to 2.36 Å, where Lu had 6 O at 2.16 to 2.26 Å (of which 1 O is now 2.89 Å away), and lies 0.3 Å off the site.", "Formation energy, not settled: 0.84 eV with the Fermi level in mid-gap (0.40 eV at the valence-band top and −2.93 eV at the conduction-band bottom), under the conditions of growth that favour the defect most, with chemical potentials, counted from the elements at 0 K, of −1.72 eV for Co and −8.14 eV for Lu, in equilibrium with O₂ gas at 1000 K and 1 bar, solid Co₃O₄ from the Materials Project and solid Lu₂Si₂O₇ from the Materials Project. Where the energy is below zero, the defect would form until it had moved the Fermi level.", "At a charge of 0 the defect can capture an electron from the conduction-band bottom, which frees 3.69 eV. Its luminescence isn't settled, since its levels aren't, so these numbers are only for information. The atoms then move, by 2.5 amu^½ Å in mass-weighted distance, and give 1.11 eV to phonons, so the emission peaks at 2.58 eV. Of that relaxation, 0.38 eV is the correction for the cell's size, mostly for the ions' polarisation beyond it. The motion and its forces are only those within the cell. By the forces that set off that motion, the phonons' mean energy is 73 meV, and so the Huang–Rhys factor is 15. That makes the band 0.67 eV wide at half its height in the cold, and 0.71 eV at 300 K. The two states' parabolas cross 1.5 eV up, which is the classical barrier to capture without light. Any error in HSE06's gap passes into these energies.", "Where Co has a partly filled d or f shell, its levels are less sure, since r²SCAN misplaces such a shell. The spin isn't settled, since with three unpaired electrons the charge of +1 lies only about 0.05 eV higher than with one.", "The remaining notes are on the crystal's structure and ground state.", "An estimate puts this formula's other structure higher. It rests on a stored DFT result in our DFT code's r²SCAN."]}, "run_times": {"this_property": ["Our DFT code, r²SCAN single point (32 atoms, 30 k-points): 24 s on 4 vCPUs (AMD EPYC).", "Our DFT code, HSE06 single point (32 atoms, 16 k-points): 1.9 min on 16 vCPUs (AMD EPYC).", "Our DFT code, r²SCAN single point with band energies (32 atoms, 60 k-points, bands at 4 k-points): 16 s on 16 vCPUs (AMD EPYC).", "Our DFT code, r²SCAN DFPT Γ-point phonons, permittivity and Born charges with their ground state (32 atoms, 30 k-points, further k-points of its own for the field's response): 1.9 min on 16 vCPUs (AMD EPYC).", "pydefect, finite-size charge corrections, 29 runs: 2 to 3 s each on 4 vCPUs, summing to 71 s.", "Its runs, timed or not, include those on the perfect crystal, and any on an element, but not those behind its hull of competing phases."]}}